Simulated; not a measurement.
{"formula": "La3GeTe2", "space_group": "C2/c", "property": "relaxed structure and formation energy", "method": {"name": "r²SCAN+rVV10", "program": "dft"}, "notes": ["A learned potential took the relaxation's first steps, and DFT finished it. No distortion of lower symmetry was looked for, except any that an order of spins or orbitals brings, so the crystal may be unstable against one.", "The values with spin–orbit coupling rest on a further run, with no atom moved. All the others leave it out.", "The hull is built from a list of measured and predicted phases of these elements, in the same method. Most of those were relaxed by a learned potential and then loosely by DFT, which in a few left the potential's cell as it was.", "The states at the Fermi level are averaged over about 0.1 eV.", "A label such as La1 counts that element's sites, in the structure's order.", "The formation energy is relative to double hcp La, diamond Ge and trigonal Te."], "structure": {"cell": {"a": 7.909, "b": 13.56, "c": 7.802, "beta": 109.59}, "sites": [["La", "4c", 0.25, 0.25, 0], ["La", "8f", 0.2248, 0.0757, 0.4975], ["Ge", "4e", 0, 0.9124, 0.25], ["Te", "4e", 0, 0.2566, 0.25], ["Te", "4e", 0, 0.5821, 0.25]], "relaxed_in": "r²SCAN+rVV10", "before_relaxation": {"source": "a calculated one from the Alexandria database", "space_group": "C2/c", "cell": {"a": 7.924, "b": 13.603, "c": 7.828, "beta": 109.58}, "sites": [["La", "4c", 0.25, 0.25, 0], ["La", "8f", 0.2257, 0.0759, 0.4973], ["Ge", "4e", 0, 0.9122, 0.25], ["Te", "4e", 0, 0.2565, 0.25], ["Te", "4e", 0, 0.5822, 0.25]]}}, "values": {"formation_energy_eV_per_atom": -1.645, "energy_above_hull_meV_per_atom": 13, "cohesive_energy_eV_per_atom": 5.27, "band_gap_eV": 0.0, "states_at_fermi_level_per_eV_per_atom": 0.36, "unenhanced_sommerfeld_coefficient_mJ_per_K2_per_mol_of_atoms": 0.85, "density_g_per_cm3": 6.27, "volume_Å3_per_atom": 32.85, "magnetic_order": "none", "formation_energy_with_spin_orbit_eV_per_atom": -1.642, "band_gap_with_spin_orbit_eV": 0.0, "states_at_fermi_level_with_spin_orbit_per_eV_per_atom": 0.36, "dimensions_of_bonding": 3, "is_polar": false, "nearest_neighbours_Å": {"La–Ge": 3.07, "La–Te": 3.21}, "neighbours": {"La1": "2 Ge at 3.16 Å and 4 Te at 3.21 Å", "La2": "2 Ge at 3.07 and 3.08 Å and 4 Te at 3.21 to 3.36 Å", "Ge": "6 La (2 at 3.07, 2 at 3.08 and 2 at 3.16 Å) [octahedron, angles 84 to 93°]", "Te1": "6 La (2 at 3.21, 2 at 3.26 and 2 at 3.30 Å) [TeLa₆ octahedron, angles 82 to 94°]", "Te2": "6 La (4 at 3.21 and 2 at 3.36 Å) [TeLa₆ octahedron, angles 84 to 96°]"}, "lowest_mixture_of_other_formulas": [{"formula": "La4GeTe3", "space_group": "Cmmm", "share_of_atoms": 0.667, "formation_energy_eV_per_atom": -1.708, "structure_is_from": "OQMD"}, {"formula": "La2GeTe", "space_group": "R-3m", "share_of_atoms": 0.333, "formation_energy_eV_per_atom": -1.494, "structure_is_from": "Alexandria"}], "energy_above_that_mixture_meV_per_atom": -9}, "notes_on_the_results": {"notes": ["Through its 4 Te, La1 shares edges with 4 La, and corners with 12 La (La–Te–La 87 to 177°). Through its 4 Te, La2 shares edges with 5 La, and corners with 10 La (La–Te–La 82 to 177°). That count leaves out Ge.", "The crystal lies 13 meV per atom above another structure of this formula, one from Alexandria in space group Fddd. That structure has a formation energy of −1.658 eV per atom and 32.9 Å³ per atom, and is listed with 24 atoms in its primitive cell. On its own mesh of k-points, that structure's gap is zero in r²SCAN+rVV10.", "No lower state came from starting with parallel spins."], "on_the_method": {"known_error": "On compounds with a large volume per atom in our tests, it missed measured formation enthalpies by 0.06 eV per atom and volumes by 1.7% on average. Its competing phases and elements may have used any of our builds. Put on one zero, their energies agreed within 0.13 meV per atom in nine of ten, but about one magnetic run in fifty ended in another state."}}, "run_times": {"relaxation_and_ground_state": ["The learned potential PET-MAD, first guess at the structure, which DFT may not use (12 atoms): 19 s on 4 vCPUs (AMD EPYC).", "r²SCAN+rVV10 single point (12 atoms, 3×3×3 k-mesh, spin-polarised): 30 s on 4 vCPUs (Intel Xeon).", "r²SCAN+rVV10 single point, 4 runs (12 atoms): from 6 s (100 k-points, light settings) to 48 s (294 k-points) on 16 vCPUs, summing to 93 s.", "r²SCAN+rVV10 relaxation (12 atoms, 96 k-points, 5 steps): 18 s on 16 vCPUs (Intel Xeon).", "r²SCAN+rVV10 single point with band energies (12 atoms, 5×5×5 k-mesh, bands at 185 k-points): 28 s on 16 vCPUs (Intel Xeon).", "r²SCAN+rVV10 single point with density of states (12 atoms, 60 k-points, 480-point k-mesh for the density of states): 18 s on 16 vCPUs (Intel Xeon).", "r²SCAN+rVV10+SOC single point with density of states (12 atoms, 60 k-points, 480-point k-mesh for the density of states): 1.9 min on 16 vCPUs (Intel Xeon).", "Together these used 76 vCPU-minutes."]}}